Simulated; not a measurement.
{"material": "amorphous Ta₀.₇Ca₀.₃O₁.₄₉N₀.₃₇ on GaN", "family": "amorphous insulators on GaN and silicon carbide", "design": {"channel": "GaN", "host": "Ta", "guest": "Ca", "share": 0.3, "nitrogen": 0.2}, "what": "one periodic stack of amorphous Ta₀.₇Ca₀.₃O₁.₄₉N₀.₃₇ and GaN(0001), with two interfaces", "formula": "Ca11Ga120Ta26H18N136O61", "method": "Quenched from the melt with the learned potential PET-MAD, and partly relaxed in r²SCAN with the channel's inner planes held. The barriers use this stack's line-up, HSE06 edges for the channel, and dielectric-dependent PBE0 edges for the vibrating glass. The channel is two mirrored halves, whose backs are capped with hydrogen and face each other across a gap.", "check_against_measurements": {"summary": "Barriers for holes were compared with 18 photoemission values from three groups, mostly of simple oxides on GaN. A change of insulator within one group's values was 0.63 eV off, against 1.03 eV for predicting no change, but among the metal oxides alone it was hardly better than predicting no change. Barriers for electrons failed the same check (1.6 eV off, no better than no change), and oxynitrides, the interface's own dipole and the other properties are unchecked.", "properties": {"barrier for holes": {"bar": "missed, with an error in a change of 0.63 eV, where 0.5 was allowed and predicting no change gives 1.03", "least_change_taken_as_resolved": "0.65 eV"}}, "failed": {"barrier for electrons": "an error in a change of 1.63 eV, against a bar of 0.50 and 1.60 for predicting no change"}}, "known_limit": "Against 12 measured cases on GaN and SiC, ten of this method's conduction edges were within about 0.8 eV, as often high as low. MgO's was about 3 eV too low, and that of an oxide of Al and Ti 1.5 eV too high. So a change in the barrier for electrons between insulators was no better than predicting none.", "caveats": ["By our own rule, a cell is partly crystallised if its cations' strongest Bragg peak is over half a perfect crystal's. Glassy ones have 0.15 to 0.4 of it, and some lie between.", "The hybrid's gaps of these glasses can miss those of real films by about 2 eV either way. Silica's is 9.9 eV against a measured 8.9 (Afanas'ev and Stesmans, 2000), and MgO's barriers on GaN are 2.3 eV for holes and 0.1 for electrons, against a measured 1.2 and 2.8 (Supardan and colleagues, 2019)."], "against_photoemission": "This very pair wasn't compared. In the check's Ta₂O₅ on GaN, the insulator's conduction edge over the channel's valence edge is 0.78 eV above one group's measured value, and the barrier for holes is 0.44 eV above one group's measured value. Nitrogen moves the valence edge, and this design may miss by another amount.", "quench_ps": 13.8, "partly_crystallised": false, "strongest_bragg_peak_of_the_cations": 0.183, "barriers_ev": {"electrons": 0.766, "holes": 0.687}, "r2scan_gap_at_one_k_point_ev": 2.385, "largest_force_left_ev_angstrom": 0.106, "structure_from_learned_potential": {"lattice_angstrom": [[9.567, 5.524, 0.0], [-9.567, 5.524, 0.0], [0.0, 0.0, 47.552]], "sites_fractional": [["Ga", 0.9966, 0.4947, 0.589], ["Ga", 0.1608, 0.8298, 0.5884], ["Ga", 0.9936, 0.9934, 0.592], ["Ga", 0.1606, 0.3299, 0.5921], ["Ga", 0.3276, 0.6621, 0.5906], ["Ga", 0.3287, 0.1633, 0.5919], ["Ga", 0.4949, 0.497, 0.5901], ["Ga", 0.6627, 0.8258, 0.5908], ["Ga", 0.4969, 0.9949, 0.59], ["Ga", 0.6657, 0.3322, 0.586], ["Ga", 0.8288, 0.6625, 0.5884], ["Ga", 0.833, 0.1634, 0.5898], ["N", 0.1641, 0.6649, 0.5759], ["N", 0.3309, 0.9977, 0.5777], ["N", 0.1606, 0.1606, 0.5779], ["N", 0.3281, 0.4969, 0.5771], ["N", 0.4965, 0.8287, 0.5775], ["N", 0.4946, 0.3282, 0.5764], ["N", 0.6602, 0.6613, 0.5754], ["N", 0.8292, 0.994, 0.577], ["N", 0.6629, 0.1619, 0.5761], ["N", 0.8331, 0.4981, 0.5751], ["N", 0.996, 0.8313, 0.5762], ["N", 0.9979, 0.3296, 0.5761], ["Ga", 0.1668, 0.6664, 0.5352], ["Ga", 0.3335, 0.0006, 0.5359], ["Ga", 0.1655, 0.1658, 0.5365], ["Ga", 0.3324, 0.4994, 0.536], ["Ga", 0.4998, 0.8324, 0.5359], ["Ga", 0.4983, 0.3326, 0.5353], ["Ga", 0.6653, 0.666, 0.5351], ["Ga", 0.8332, 0.999, 0.5359], ["Ga", 0.6665, 0.1655, 0.5351], ["Ga", 0.8342, 0.5004, 0.5345], ["Ga", 0.9995, 0.8339, 0.5353], ["Ga", 0.0004, 0.3328, 0.5355], ["N", 0.0, 0.5, 0.522], ["N", 0.1667, 0.8333, 0.522], ["N", 0.0, 0.0, 0.522], ["N", 0.1667, 0.3333, 0.522], ["N", 0.3333, 0.6667, 0.522], ["N", 0.3333, 0.1667, 0.522], ["N", 0.5, 0.5, 0.522], ["N", 0.6667, 0.8333, 0.522], ["N", 0.5, 0.0, 0.522], ["N", 0.6667, 0.3333, 0.522], ["N", 0.8333, 0.6667, 0.522], ["N", 0.8333, 0.1667, 0.522], ["Ga", 0.0, 0.5, 0.4808], ["Ga", 0.1667, 0.8333, 0.4808], ["Ga", 0.0, 0.0, 0.4808], ["Ga", 0.1667, 0.3333, 0.4808], ["Ga", 0.3333, 0.6667, 0.4808], ["Ga", 0.3333, 0.1667, 0.4808], ["Ga", 0.5, 0.5, 0.4808], ["Ga", 0.6667, 0.8333, 0.4808], ["Ga", 0.5, 0.0, 0.4808], ["Ga", 0.6667, 0.3333, 0.4808], ["Ga", 0.8333, 0.6667, 0.4808], ["Ga", 0.8333, 0.1667, 0.4808], ["N", 0.1667, 0.6667, 0.4673], ["N", 0.3333, 1.0, 0.4673], ["N", 0.1667, 0.1667, 0.4673], ["N", 0.3333, 0.5, 0.4673], ["N", 0.5, 0.8333, 0.4673], ["N", 0.5, 0.3333, 0.4673], ["N", 0.6667, 0.6667, 0.4673], ["N", 0.8333, 1.0, 0.4673], ["N", 0.6667, 0.1667, 0.4673], ["N", 0.8333, 0.5, 0.4673], ["N", 0.0, 0.8333, 0.4673], ["N", 1.0, 0.3333, 0.4673], ["Ga", 0.1667, 0.6667, 0.4262], ["Ga", 0.3333, 1.0, 0.4262], ["Ga", 0.1667, 0.1667, 0.4262], ["Ga", 0.3333, 0.5, 0.4262], ["Ga", 0.5, 0.8333, 0.4262], ["Ga", 0.5, 0.3333, 0.4262], ["Ga", 0.6667, 0.6667, 0.4262], ["Ga", 0.8333, 1.0, 0.4262], ["Ga", 0.6667, 0.1667, 0.4262], ["Ga", 0.8333, 0.5, 0.4262], ["Ga", 0.0, 0.8333, 0.4262], ["Ga", 1.0, 0.3333, 0.4262], ["N", 0.0, 0.5, 0.4127], ["N", 0.1667, 0.8333, 0.4127], ["N", 0.0, 0.0, 0.4127], ["N", 0.1667, 0.3333, 0.4127], ["N", 0.3333, 0.6667, 0.4127], ["N", 0.3333, 0.1667, 0.4127], ["N", 0.5, 0.5, 0.4127], ["N", 0.6667, 0.8333, 0.4127], ["N", 0.5, 0.0, 0.4127], ["N", 0.6667, 0.3333, 0.4127], ["N", 0.8333, 0.6667, 0.4127], ["N", 0.8333, 0.1667, 0.4127], ["Ga", 0.0, 0.5, 0.3716], ["Ga", 0.1667, 0.8333, 0.3716], ["Ga", 0.0, 0.0, 0.3716], ["Ga", 0.1667, 0.3333, 0.3716], ["Ga", 0.3333, 0.6667, 0.3716], ["Ga", 0.3333, 0.1667, 0.3716], ["Ga", 0.5, 0.5, 0.3716], ["Ga", 0.6667, 0.8333, 0.3716], ["Ga", 0.5, 0.0, 0.3716], ["Ga", 0.6667, 0.3333, 0.3716], ["Ga", 0.8333, 0.6667, 0.3716], ["Ga", 0.8333, 0.1667, 0.3716], ["N", 0.1667, 0.6667, 0.3581], ["N", 0.3333, 1.0, 0.3581], ["N", 0.1667, 0.1667, 0.3581], ["N", 0.3333, 0.5, 0.3581], ["N", 0.5, 0.8333, 0.3581], ["N", 0.5, 0.3333, 0.3581], ["N", 0.6667, 0.6667, 0.3581], ["N", 0.8333, 1.0, 0.3581], ["N", 0.6667, 0.1667, 0.3581], ["N", 0.8333, 0.5, 0.3581], ["N", 0.0, 0.8333, 0.3581], ["N", 1.0, 0.3333, 0.3581], ["H", 0.3333, 1.0, 0.3367], ["H", 0.1667, 0.1667, 0.3367], ["H", 0.3333, 0.5, 0.3367], ["H", 0.5, 0.8333, 0.3367], ["H", 0.6667, 0.6667, 0.3367], ["H", 0.6667, 0.1667, 0.3367], ["H", 0.8333, 0.5, 0.3367], ["H", 0.0, 0.8333, 0.3367], ["H", 1.0, 0.3333, 0.3367], ["Ga", 0.0058, 0.4982, 0.0006], ["Ga", 0.1825, 0.8311, 0.9965], ["Ga", 0.9993, 0.998, 0.0056], ["Ga", 0.1716, 0.3342, 0.0028], ["Ga", 0.352, 0.6733, 0.0017], ["Ga", 0.3353, 0.1662, 0.9996], ["Ga", 0.4989, 0.5011, 0.0011], ["Ga", 0.6408, 0.8192, 0.9986], ["Ga", 0.5081, 0.0073, 0.9977], ["Ga", 0.6696, 0.3359, 0.9994], ["Ga", 0.8398, 0.669, 0.9978], ["Ga", 0.8383, 0.1706, 0.9983], ["N", 0.1743, 0.664, 0.0133], ["N", 0.338, 0.002, 0.0122], ["N", 0.1679, 0.1621, 0.0145], ["N", 0.3368, 0.5009, 0.0155], ["N", 0.5023, 0.8478, 0.017], ["N", 0.5024, 0.3335, 0.0137], ["N", 0.6724, 0.6687, 0.0119], ["N", 0.8259, 0.9927, 0.0101], ["N", 0.6738, 0.1732, 0.0127], ["N", 0.8372, 0.5032, 0.0122], ["N", 0.009, 0.8331, 0.0113], ["N", 0.0012, 0.3307, 0.015], ["Ga", 0.1681, 0.6665, 0.0541], ["Ga", 0.3345, 0.9996, 0.0534], ["Ga", 0.1686, 0.1672, 0.0556], ["Ga", 0.334, 0.5008, 0.0556], ["Ga", 0.5001, 0.8356, 0.056], ["Ga", 0.5005, 0.3331, 0.0545], ["Ga", 0.6679, 0.6673, 0.0538], ["Ga", 0.8301, 0.9992, 0.054], ["Ga", 0.6668, 0.1668, 0.0538], ["Ga", 0.8335, 0.4999, 0.0539], ["Ga", 0.0018, 0.8314, 0.0542], ["Ga", 0.9995, 0.333, 0.055], ["N", 0.0, 0.5, 0.0681], ["N", 0.1667, 0.8333, 0.0681], ["N", 0.0, 0.0, 0.0681], ["N", 0.1667, 0.3333, 0.0681], ["N", 0.3333, 0.6667, 0.0681], ["N", 0.3333, 0.1667, 0.0681], ["N", 0.5, 0.5, 0.0681], ["N", 0.6667, 0.8333, 0.0681], ["N", 0.5, 0.0, 0.0681], ["N", 0.6667, 0.3333, 0.0681], ["N", 0.8333, 0.6667, 0.0681], ["N", 0.8333, 0.1667, 0.0681], ["Ga", 0.0, 0.5, 0.1092], ["Ga", 0.1667, 0.8333, 0.1092], ["Ga", 0.0, 0.0, 0.1092], ["Ga", 0.1667, 0.3333, 0.1092], ["Ga", 0.3333, 0.6667, 0.1092], ["Ga", 0.3333, 0.1667, 0.1092], ["Ga", 0.5, 0.5, 0.1092], ["Ga", 0.6667, 0.8333, 0.1092], ["Ga", 0.5, 0.0, 0.1092], ["Ga", 0.6667, 0.3333, 0.1092], ["Ga", 0.8333, 0.6667, 0.1092], ["Ga", 0.8333, 0.1667, 0.1092], ["N", 0.1667, 0.6667, 0.1227], ["N", 0.3333, 1.0, 0.1227], ["N", 0.1667, 0.1667, 0.1227], ["N", 0.3333, 0.5, 0.1227], ["N", 0.5, 0.8333, 0.1227], ["N", 0.5, 0.3333, 0.1227], ["N", 0.6667, 0.6667, 0.1227], ["N", 0.8333, 1.0, 0.1227], ["N", 0.6667, 0.1667, 0.1227], ["N", 0.8333, 0.5, 0.1227], ["N", 0.0, 0.8333, 0.1227], ["N", 1.0, 0.3333, 0.1227], ["Ga", 0.1667, 0.6667, 0.1639], ["Ga", 0.3333, 1.0, 0.1639], ["Ga", 0.1667, 0.1667, 0.1639], ["Ga", 0.3333, 0.5, 0.1639], ["Ga", 0.5, 0.8333, 0.1639], ["Ga", 0.5, 0.3333, 0.1639], ["Ga", 0.6667, 0.6667, 0.1639], ["Ga", 0.8333, 1.0, 0.1639], ["Ga", 0.6667, 0.1667, 0.1639], ["Ga", 0.8333, 0.5, 0.1639], ["Ga", 0.0, 0.8333, 0.1639], ["Ga", 1.0, 0.3333, 0.1639], ["N", 0.0, 0.5, 0.1773], ["N", 0.1667, 0.8333, 0.1773], ["N", 0.0, 0.0, 0.1773], ["N", 0.1667, 0.3333, 0.1773], ["N", 0.3333, 0.6667, 0.1773], ["N", 0.3333, 0.1667, 0.1773], ["N", 0.5, 0.5, 0.1773], ["N", 0.6667, 0.8333, 0.1773], ["N", 0.5, 0.0, 0.1773], ["N", 0.6667, 0.3333, 0.1773], ["N", 0.8333, 0.6667, 0.1773], ["N", 0.8333, 0.1667, 0.1773], ["Ga", 0.0, 0.5, 0.2185], ["Ga", 0.1667, 0.8333, 0.2185], ["Ga", 0.0, 0.0, 0.2185], ["Ga", 0.1667, 0.3333, 0.2185], ["Ga", 0.3333, 0.6667, 0.2185], ["Ga", 0.3333, 0.1667, 0.2185], ["Ga", 0.5, 0.5, 0.2185], ["Ga", 0.6667, 0.8333, 0.2185], ["Ga", 0.5, 0.0, 0.2185], ["Ga", 0.6667, 0.3333, 0.2185], ["Ga", 0.8333, 0.6667, 0.2185], ["Ga", 0.8333, 0.1667, 0.2185], ["N", 0.1667, 0.6667, 0.2319], ["N", 0.3333, 1.0, 0.2319], ["N", 0.1667, 0.1667, 0.2319], ["N", 0.3333, 0.5, 0.2319], ["N", 0.5, 0.8333, 0.2319], ["N", 0.5, 0.3333, 0.2319], ["N", 0.6667, 0.6667, 0.2319], ["N", 0.8333, 1.0, 0.2319], ["N", 0.6667, 0.1667, 0.2319], ["N", 0.8333, 0.5, 0.2319], ["N", 0.0, 0.8333, 0.2319], ["N", 1.0, 0.3333, 0.2319], ["H", 0.3333, 1.0, 0.2534], ["H", 0.1667, 0.1667, 0.2534], ["H", 0.3333, 0.5, 0.2534], ["H", 0.5, 0.8333, 0.2534], ["H", 0.6667, 0.6667, 0.2534], ["H", 0.6667, 0.1667, 0.2534], ["H", 0.8333, 0.5, 0.2534], ["H", 0.0, 0.8333, 0.2534], ["H", 1.0, 0.3333, 0.2534], ["O", 0.3557, 0.181, 0.9606], ["N", 0.54, 0.8185, 0.8341], ["Ta", 0.3319, 0.4481, 0.8177], ["Ca", 0.2003, 0.9848, 0.665], ["O", 0.2412, 0.2732, 0.7432], ["N", 0.6662, 0.3231, 0.7869], ["Ta", 0.4537, 0.9683, 0.7406], ["Ta", 0.6151, 0.2526, 0.7057], ["Ta", 0.8994, 0.5102, 0.865], ["Ca", 0.1858, 0.6762, 0.7175], ["Ca", 0.0674, 0.6548, 0.9311], ["O", 0.2807, 0.8278, 0.8128], ["Ta", 0.0609, 0.0985, 0.8311], ["O", 0.1824, 0.4794, 0.7211], ["O", 0.6388, 0.5427, 0.9193], ["N", 0.8343, 0.8973, 0.9232], ["O", 0.4744, 0.3023, 0.9028], ["N", 0.4098, 0.7497, 0.8916], ["O", 0.7933, 0.3005, 0.8864], ["O", 0.0047, 0.2146, 0.9123], ["O", 0.9941, 0.6731, 0.842], ["Ta", 0.052, 0.3479, 0.9442], ["O", 0.4528, 0.432, 0.8445], ["O", 0.8699, 0.2276, 0.7757], ["Ca", 0.9685, 0.1406, 0.6603], ["Ca", 0.4985, 0.8282, 0.6604], ["Ca", 0.5389, 0.5312, 0.7143], ["O", 0.485, 0.4726, 0.9632], ["O", 0.2704, 0.8457, 0.7563], ["N", 0.6888, 0.157, 0.6834], ["O", 0.762, 0.9095, 0.678], ["N", 0.4868, 0.4674, 0.6299], ["O", 0.8723, 0.6846, 0.9578], ["Ta", 0.6751, 0.173, 0.6438], ["Ta", 0.4954, 0.3385, 0.9431], ["Ta", 0.1845, 0.3189, 0.7112], ["O", 0.923, 0.0142, 0.8072], ["O", 0.3128, 0.6775, 0.6298], ["N", 0.378, 0.1071, 0.7818], ["Ta", 0.8098, 0.8058, 0.6528], ["O", 0.9893, 0.19, 0.7106], ["Ca", 0.7599, 0.0231, 0.7177], ["O", 0.997, 0.7042, 0.7334], ["O", 0.2547, 0.5098, 0.8473], ["O", 0.6853, 0.127, 0.8264], ["O", 0.461, 0.4376, 0.7892], ["O", 0.1399, 0.9668, 0.8271], ["N", 0.7064, 0.6136, 0.6778], ["Ta", 0.6897, 0.1596, 0.7853], ["O", 0.7583, 0.6618, 0.7305], ["O", 0.0182, 0.5125, 0.6272], ["O", 0.4259, 0.0815, 0.7131], ["Ta", 0.2243, 0.9394, 0.7898], ["O", 0.0868, 0.9464, 0.767], ["O", 0.5149, 0.0064, 0.6301], ["O", 0.6434, 0.1502, 0.7417], ["O", 0.9664, 0.8221, 0.6806], ["O", 0.0204, 0.9903, 0.8716], ["Ta", 0.8091, 0.7121, 0.923], ["O", 0.4897, 0.7182, 0.9721], ["Ta", 0.3086, 0.3166, 0.6504], ["N", 0.1699, 0.3201, 0.9645], ["N", 0.7303, 0.0178, 0.8814], ["N", 0.7981, 0.6471, 0.6268], ["Ta", 0.2646, 0.5616, 0.8871], ["Ta", 0.5418, 0.4724, 0.8804], ["Ca", 0.4061, 0.8079, 0.9412], ["O", 0.2771, 0.7876, 0.6767], ["O", 0.3551, 0.6066, 0.7936], ["O", 0.3188, 0.1602, 0.6313], ["O", 0.3726, 0.4763, 0.8938], ["Ta", 0.8967, 0.7989, 0.7556], ["Ta", 0.15, 0.6721, 0.6471], ["O", 0.6601, 0.8067, 0.6295], ["O", 0.185, 0.1759, 0.679], ["O", 0.8647, 0.1996, 0.9599], ["O", 0.0111, 0.6023, 0.6796], ["Ta", 0.8781, 0.639, 0.699], ["O", 0.9743, 0.1837, 0.8555], ["N", 0.1673, 0.3206, 0.6313], ["O", 0.2228, 0.871, 0.8822], ["O", 0.3518, 0.4343, 0.6855], ["O", 0.0641, 0.5437, 0.8842], ["N", 0.546, 0.9509, 0.7777], ["O", 0.2186, 0.8036, 0.9605], ["O", 0.9636, 0.9596, 0.6317], ["Ta", 0.6523, 0.4863, 0.6457], ["O", 0.4927, 0.8605, 0.7179], ["O", 0.1477, 0.8191, 0.6283], ["N", 0.936, 0.7097, 0.8959], ["O", 0.786, 0.4348, 0.7136], ["O", 0.8499, 0.6839, 0.7853], ["Ca", 0.85, 0.4985, 0.7622], ["O", 0.6399, 0.6866, 0.877], ["Ta", 0.4296, 0.798, 0.8031], ["Ta", 0.8131, 0.2043, 0.8558], ["Ca", 0.6936, 0.1764, 0.9327], ["O", 0.7109, 0.4782, 0.8672], ["O", 0.8403, 0.931, 0.7509], ["Ta", 0.495, 0.3035, 0.7737], ["O", 0.6821, 0.3387, 0.6265], ["O", 0.1949, 0.5283, 0.9251], ["O", 0.5589, 0.3249, 0.6756], ["O", 0.5437, 0.0132, 0.96], ["O", 0.0005, 0.4787, 0.9621], ["O", 0.8979, 0.3876, 0.8373], ["O", 0.6508, 0.3328, 0.9586], ["Ca", 0.0242, 0.1447, 0.7658], ["Ta", 0.9069, 0.0388, 0.8963], ["N", 0.1828, 0.2635, 0.8112], ["Ta", 0.5828, 0.8203, 0.8718], ["Ta", 0.0675, 0.8352, 0.8658], ["N", 0.8239, 0.1667, 0.6289], ["O", 0.536, 0.3455, 0.7357]]}, "structure_after_r2scan": {"lattice_angstrom": [[9.567, 5.524, 0.0], [-9.567, 5.524, 0.0], [0.0, 0.0, 47.552]], "sites_fractional": [["Ga", 0.9972, 0.4964, 0.5892], ["Ga", 0.1608, 0.8305, 0.5885], ["Ga", 0.9934, 0.9944, 0.592], ["Ga", 0.1612, 0.331, 0.5921], ["Ga", 0.328, 0.6636, 0.5908], ["Ga", 0.3286, 0.1645, 0.5916], ["Ga", 0.4951, 0.4981, 0.5902], ["Ga", 0.6631, 0.8271, 0.5907], ["Ga", 0.4976, 0.9972, 0.5904], ["Ga", 0.666, 0.3334, 0.5858], ["Ga", 0.8283, 0.6631, 0.5885], ["Ga", 0.8325, 0.1648, 0.5902], ["N", 0.1648, 0.6662, 0.5759], ["N", 0.3311, 0.9988, 0.5778], ["N", 0.1606, 0.1616, 0.5778], ["N", 0.3285, 0.4983, 0.5772], ["N", 0.4969, 0.8307, 0.5777], ["N", 0.4948, 0.3294, 0.5763], ["N", 0.6601, 0.6624, 0.5754], ["N", 0.8295, 0.9958, 0.5772], ["N", 0.6629, 0.1631, 0.576], ["N", 0.8336, 0.4993, 0.5751], ["N", 0.996, 0.8323, 0.5764], ["N", 0.9979, 0.3309, 0.5763], ["Ga", 0.1668, 0.6665, 0.5353], ["Ga", 0.3336, 0.0007, 0.5359], ["Ga", 0.1654, 0.1659, 0.5365], ["Ga", 0.3324, 0.4997, 0.536], ["Ga", 0.4997, 0.8327, 0.5361], ["Ga", 0.4983, 0.3328, 0.5354], ["Ga", 0.6653, 0.6661, 0.5352], ["Ga", 0.8332, 0.9993, 0.5361], ["Ga", 0.6665, 0.1655, 0.5351], ["Ga", 0.8344, 0.5008, 0.5346], ["Ga", 0.9994, 0.834, 0.5354], ["Ga", 0.0003, 0.333, 0.5356], ["N", 0.0, 0.5, 0.522], ["N", 0.1667, 0.8333, 0.522], ["N", 0.0, 0.0, 0.522], ["N", 0.1667, 0.3333, 0.522], ["N", 0.3333, 0.6667, 0.522], ["N", 0.3333, 0.1667, 0.522], ["N", 0.5, 0.5, 0.522], ["N", 0.6667, 0.8333, 0.522], ["N", 0.5, 0.0, 0.522], ["N", 0.6667, 0.3333, 0.522], ["N", 0.8333, 0.6667, 0.522], ["N", 0.8333, 0.1667, 0.522], ["Ga", 0.0, 0.5, 0.4808], ["Ga", 0.1667, 0.8333, 0.4808], ["Ga", 0.0, 0.0, 0.4808], ["Ga", 0.1667, 0.3333, 0.4808], ["Ga", 0.3333, 0.6667, 0.4808], ["Ga", 0.3333, 0.1667, 0.4808], ["Ga", 0.5, 0.5, 0.4808], ["Ga", 0.6667, 0.8333, 0.4808], ["Ga", 0.5, 0.0, 0.4808], ["Ga", 0.6667, 0.3333, 0.4808], ["Ga", 0.8333, 0.6667, 0.4808], ["Ga", 0.8333, 0.1667, 0.4808], ["N", 0.1667, 0.6667, 0.4673], ["N", 0.3333, 1.0, 0.4673], ["N", 0.1667, 0.1667, 0.4673], ["N", 0.3333, 0.5, 0.4673], ["N", 0.5, 0.8333, 0.4673], ["N", 0.5, 0.3333, 0.4673], ["N", 0.6667, 0.6667, 0.4673], ["N", 0.8333, 1.0, 0.4673], ["N", 0.6667, 0.1667, 0.4673], ["N", 0.8333, 0.5, 0.4673], ["N", 0.0, 0.8333, 0.4673], ["N", 1.0, 0.3333, 0.4673], ["Ga", 0.1667, 0.6667, 0.4262], ["Ga", 0.3333, 1.0, 0.4262], ["Ga", 0.1667, 0.1667, 0.4262], ["Ga", 0.3333, 0.5, 0.4262], ["Ga", 0.5, 0.8333, 0.4262], ["Ga", 0.5, 0.3333, 0.4262], ["Ga", 0.6667, 0.6667, 0.4262], ["Ga", 0.8333, 1.0, 0.4262], ["Ga", 0.6667, 0.1667, 0.4262], ["Ga", 0.8333, 0.5, 0.4262], ["Ga", 0.0, 0.8333, 0.4262], ["Ga", 1.0, 0.3333, 0.4262], ["N", 0.0, 0.5, 0.4127], ["N", 0.1667, 0.8333, 0.4127], ["N", 0.0, 0.0, 0.4127], ["N", 0.1667, 0.3333, 0.4127], ["N", 0.3333, 0.6667, 0.4127], ["N", 0.3333, 0.1667, 0.4127], ["N", 0.5, 0.5, 0.4127], ["N", 0.6667, 0.8333, 0.4127], ["N", 0.5, 0.0, 0.4127], ["N", 0.6667, 0.3333, 0.4127], ["N", 0.8333, 0.6667, 0.4127], ["N", 0.8333, 0.1667, 0.4127], ["Ga", 0.0, 0.5, 0.3716], ["Ga", 0.1667, 0.8333, 0.3716], ["Ga", 0.0, 0.0, 0.3716], ["Ga", 0.1667, 0.3333, 0.3716], ["Ga", 0.3333, 0.6667, 0.3716], ["Ga", 0.3333, 0.1667, 0.3716], ["Ga", 0.5, 0.5, 0.3716], ["Ga", 0.6667, 0.8333, 0.3716], ["Ga", 0.5, 0.0, 0.3716], ["Ga", 0.6667, 0.3333, 0.3716], ["Ga", 0.8333, 0.6667, 0.3716], ["Ga", 0.8333, 0.1667, 0.3716], ["N", 0.1667, 0.6667, 0.3581], ["N", 0.3333, 1.0, 0.3581], ["N", 0.1667, 0.1667, 0.3581], ["N", 0.3333, 0.5, 0.3581], ["N", 0.5, 0.8333, 0.3581], ["N", 0.5, 0.3333, 0.3581], ["N", 0.6667, 0.6667, 0.3581], ["N", 0.8333, 1.0, 0.3581], ["N", 0.6667, 0.1667, 0.3581], ["N", 0.8333, 0.5, 0.3581], ["N", 0.0, 0.8333, 0.3581], ["N", 1.0, 0.3333, 0.3581], ["H", 0.3333, 1.0, 0.3367], ["H", 0.1667, 0.1667, 0.3367], ["H", 0.3333, 0.5, 0.3367], ["H", 0.5, 0.8333, 0.3367], ["H", 0.6667, 0.6667, 0.3367], ["H", 0.6667, 0.1667, 0.3367], ["H", 0.8333, 0.5, 0.3367], ["H", 0.0, 0.8333, 0.3367], ["H", 1.0, 0.3333, 0.3367], ["Ga", 0.0057, 0.5013, 0.0007], ["Ga", 0.1824, 0.8334, 0.9969], ["Ga", 0.9997, 0.9996, 0.0053], ["Ga", 0.1721, 0.3368, 0.0024], ["Ga", 0.3526, 0.6748, 0.0017], ["Ga", 0.3354, 0.1673, 0.9996], ["Ga", 0.4994, 0.5022, 0.0012], ["Ga", 0.6412, 0.821, 0.9985], ["Ga", 0.5091, 0.0089, 0.998], ["Ga", 0.6695, 0.3371, 0.9994], ["Ga", 0.8387, 0.6717, 0.9967], ["Ga", 0.839, 0.1736, 0.9983], ["N", 0.1754, 0.666, 0.0132], ["N", 0.3389, 0.0039, 0.0124], ["N", 0.1682, 0.1645, 0.0142], ["N", 0.3378, 0.5028, 0.0155], ["N", 0.5029, 0.849, 0.017], ["N", 0.5025, 0.3345, 0.0138], ["N", 0.6723, 0.6704, 0.0119], ["N", 0.8267, 0.9951, 0.01], ["N", 0.6745, 0.1751, 0.0128], ["N", 0.8368, 0.506, 0.0118], ["N", 0.0082, 0.8343, 0.0112], ["N", 0.002, 0.3336, 0.0149], ["Ga", 0.1684, 0.6667, 0.0541], ["Ga", 0.3348, 0.0, 0.0535], ["Ga", 0.1686, 0.1675, 0.0554], ["Ga", 0.334, 0.5009, 0.0556], ["Ga", 0.5001, 0.8357, 0.056], ["Ga", 0.5005, 0.3332, 0.0545], ["Ga", 0.668, 0.6675, 0.0537], ["Ga", 0.8299, 0.9994, 0.0539], ["Ga", 0.6669, 0.1671, 0.0538], ["Ga", 0.8332, 0.5005, 0.0537], ["Ga", 0.0015, 0.8314, 0.054], ["Ga", 0.9996, 0.3334, 0.0549], ["N", 0.0, 0.5, 0.0681], ["N", 0.1667, 0.8333, 0.0681], ["N", 0.0, 0.0, 0.0681], ["N", 0.1667, 0.3333, 0.0681], ["N", 0.3333, 0.6667, 0.0681], ["N", 0.3333, 0.1667, 0.0681], ["N", 0.5, 0.5, 0.0681], ["N", 0.6667, 0.8333, 0.0681], ["N", 0.5, 0.0, 0.0681], ["N", 0.6667, 0.3333, 0.0681], ["N", 0.8333, 0.6667, 0.0681], ["N", 0.8333, 0.1667, 0.0681], ["Ga", 0.0, 0.5, 0.1092], ["Ga", 0.1667, 0.8333, 0.1092], ["Ga", 0.0, 0.0, 0.1092], ["Ga", 0.1667, 0.3333, 0.1092], ["Ga", 0.3333, 0.6667, 0.1092], ["Ga", 0.3333, 0.1667, 0.1092], ["Ga", 0.5, 0.5, 0.1092], ["Ga", 0.6667, 0.8333, 0.1092], ["Ga", 0.5, 0.0, 0.1092], ["Ga", 0.6667, 0.3333, 0.1092], ["Ga", 0.8333, 0.6667, 0.1092], ["Ga", 0.8333, 0.1667, 0.1092], ["N", 0.1667, 0.6667, 0.1227], ["N", 0.3333, 1.0, 0.1227], ["N", 0.1667, 0.1667, 0.1227], ["N", 0.3333, 0.5, 0.1227], ["N", 0.5, 0.8333, 0.1227], ["N", 0.5, 0.3333, 0.1227], ["N", 0.6667, 0.6667, 0.1227], ["N", 0.8333, 1.0, 0.1227], ["N", 0.6667, 0.1667, 0.1227], ["N", 0.8333, 0.5, 0.1227], ["N", 0.0, 0.8333, 0.1227], ["N", 1.0, 0.3333, 0.1227], ["Ga", 0.1667, 0.6667, 0.1639], ["Ga", 0.3333, 1.0, 0.1639], ["Ga", 0.1667, 0.1667, 0.1639], ["Ga", 0.3333, 0.5, 0.1639], ["Ga", 0.5, 0.8333, 0.1639], ["Ga", 0.5, 0.3333, 0.1639], ["Ga", 0.6667, 0.6667, 0.1639], ["Ga", 0.8333, 1.0, 0.1639], ["Ga", 0.6667, 0.1667, 0.1639], ["Ga", 0.8333, 0.5, 0.1639], ["Ga", 0.0, 0.8333, 0.1639], ["Ga", 1.0, 0.3333, 0.1639], ["N", 0.0, 0.5, 0.1773], ["N", 0.1667, 0.8333, 0.1773], ["N", 0.0, 0.0, 0.1773], ["N", 0.1667, 0.3333, 0.1773], ["N", 0.3333, 0.6667, 0.1773], ["N", 0.3333, 0.1667, 0.1773], ["N", 0.5, 0.5, 0.1773], ["N", 0.6667, 0.8333, 0.1773], ["N", 0.5, 0.0, 0.1773], ["N", 0.6667, 0.3333, 0.1773], ["N", 0.8333, 0.6667, 0.1773], ["N", 0.8333, 0.1667, 0.1773], ["Ga", 0.0, 0.5, 0.2185], ["Ga", 0.1667, 0.8333, 0.2185], ["Ga", 0.0, 0.0, 0.2185], ["Ga", 0.1667, 0.3333, 0.2185], ["Ga", 0.3333, 0.6667, 0.2185], ["Ga", 0.3333, 0.1667, 0.2185], ["Ga", 0.5, 0.5, 0.2185], ["Ga", 0.6667, 0.8333, 0.2185], ["Ga", 0.5, 0.0, 0.2185], ["Ga", 0.6667, 0.3333, 0.2185], ["Ga", 0.8333, 0.6667, 0.2185], ["Ga", 0.8333, 0.1667, 0.2185], ["N", 0.1667, 0.6667, 0.2319], ["N", 0.3333, 1.0, 0.2319], ["N", 0.1667, 0.1667, 0.2319], ["N", 0.3333, 0.5, 0.2319], ["N", 0.5, 0.8333, 0.2319], ["N", 0.5, 0.3333, 0.2319], ["N", 0.6667, 0.6667, 0.2319], ["N", 0.8333, 1.0, 0.2319], ["N", 0.6667, 0.1667, 0.2319], ["N", 0.8333, 0.5, 0.2319], ["N", 0.0, 0.8333, 0.2319], ["N", 1.0, 0.3333, 0.2319], ["H", 0.3333, 1.0, 0.2534], ["H", 0.1667, 0.1667, 0.2534], ["H", 0.3333, 0.5, 0.2534], ["H", 0.5, 0.8333, 0.2534], ["H", 0.6667, 0.6667, 0.2534], ["H", 0.6667, 0.1667, 0.2534], ["H", 0.8333, 0.5, 0.2534], ["H", 0.0, 0.8333, 0.2534], ["H", 1.0, 0.3333, 0.2534], ["O", 0.3541, 0.1831, 0.9607], ["N", 0.5543, 0.814, 0.8354], ["Ta", 0.3408, 0.4623, 0.8181], ["Ca", 0.1974, 0.9873, 0.6645], ["O", 0.2429, 0.2853, 0.744], ["N", 0.6706, 0.3327, 0.7866], ["Ta", 0.4611, 0.9732, 0.7426], ["Ta", 0.6218, 0.2563, 0.7068], ["Ta", 0.9043, 0.5214, 0.8647], ["Ca", 0.1955, 0.6897, 0.7178], ["Ca", 0.0643, 0.6661, 0.9312], ["O", 0.3015, 0.8479, 0.8161], ["Ta", 0.0705, 0.1123, 0.8322], ["O", 0.1836, 0.4875, 0.7197], ["O", 0.6415, 0.534, 0.9204], ["N", 0.8353, 0.9094, 0.9237], ["O", 0.4685, 0.302, 0.9025], ["N", 0.4178, 0.7624, 0.8918], ["O", 0.7972, 0.3103, 0.8866], ["O", 0.0075, 0.2271, 0.9124], ["O", 0.0015, 0.6867, 0.8425], ["Ta", 0.0553, 0.3596, 0.9442], ["O", 0.4573, 0.4436, 0.8456], ["O", 0.8798, 0.248, 0.7778], ["Ca", 0.9675, 0.1466, 0.6605], ["Ca", 0.5009, 0.833, 0.6603], ["Ca", 0.5438, 0.5414, 0.7149], ["O", 0.4854, 0.4746, 0.9633], ["O", 0.2787, 0.8513, 0.759], ["N", 0.6942, 0.1603, 0.6843], ["O", 0.7607, 0.9094, 0.6784], ["N", 0.4871, 0.4694, 0.6301], ["O", 0.8639, 0.6935, 0.9567], ["Ta", 0.6751, 0.1792, 0.6447], ["Ta", 0.4954, 0.3405, 0.9431], ["Ta", 0.1867, 0.3257, 0.7112], ["O", 0.9331, 0.0283, 0.8083], ["O", 0.3137, 0.6801, 0.63], ["N", 0.3845, 0.1178, 0.7829], ["Ta", 0.81, 0.8079, 0.6529], ["O", 0.9917, 0.1962, 0.7109], ["Ca", 0.7639, 0.0235, 0.7181], ["O", 0.001, 0.7114, 0.734], ["O", 0.2612, 0.5231, 0.8479], ["O", 0.6858, 0.1361, 0.8272], ["O", 0.4699, 0.452, 0.7901], ["O", 0.1505, 0.9808, 0.8286], ["N", 0.7088, 0.6151, 0.678], ["Ta", 0.6968, 0.1719, 0.7862], ["O", 0.7654, 0.6799, 0.7293], ["O", 0.0176, 0.5173, 0.6273], ["O", 0.435, 0.0881, 0.7152], ["Ta", 0.2345, 0.9487, 0.7918], ["O", 0.0931, 0.9465, 0.7692], ["O", 0.5158, 0.0128, 0.6306], ["O", 0.6529, 0.1543, 0.7428], ["O", 0.9677, 0.8257, 0.6802], ["O", 0.0252, 0.0019, 0.872], ["Ta", 0.8013, 0.7195, 0.921], ["O", 0.4897, 0.7215, 0.9719], ["Ta", 0.3083, 0.3204, 0.6502], ["N", 0.1723, 0.329, 0.9641], ["N", 0.7356, 0.028, 0.8813], ["N", 0.7996, 0.6486, 0.6271], ["Ta", 0.2711, 0.5742, 0.8874], ["Ta", 0.5446, 0.4746, 0.8817], ["Ca", 0.4036, 0.8113, 0.9412], ["O", 0.2804, 0.7967, 0.6763], ["O", 0.3585, 0.619, 0.794], ["O", 0.3177, 0.1648, 0.6311], ["O", 0.3793, 0.4896, 0.8946], ["Ta", 0.9027, 0.8042, 0.7564], ["Ta", 0.1513, 0.6751, 0.6475], ["O", 0.6609, 0.8085, 0.6295], ["O", 0.1851, 0.1812, 0.6791], ["O", 0.8679, 0.2104, 0.9602], ["O", 0.0152, 0.6078, 0.6804], ["Ta", 0.8809, 0.6449, 0.6994], ["O", 0.9811, 0.1975, 0.8559], ["N", 0.1664, 0.3242, 0.6315], ["O", 0.2235, 0.8795, 0.8849], ["O", 0.3561, 0.4377, 0.6858], ["O", 0.066, 0.5536, 0.8847], ["N", 0.5564, 0.9595, 0.7793], ["O", 0.2172, 0.8099, 0.9608], ["O", 0.964, 0.9629, 0.6318], ["Ta", 0.6529, 0.4882, 0.6458], ["O", 0.4912, 0.8599, 0.7196], ["O", 0.1486, 0.8213, 0.6283], ["N", 0.9348, 0.7198, 0.8957], ["O", 0.7884, 0.4417, 0.7149], ["O", 0.8474, 0.6817, 0.785], ["Ca", 0.8655, 0.5012, 0.7637], ["O", 0.6542, 0.6969, 0.8829], ["Ta", 0.4423, 0.8087, 0.8052], ["Ta", 0.8168, 0.2137, 0.8561], ["Ca", 0.6947, 0.177, 0.9324], ["O", 0.7131, 0.4861, 0.867], ["O", 0.8518, 0.9416, 0.7522], ["Ta", 0.499, 0.3148, 0.7741], ["O", 0.6822, 0.3422, 0.6259], ["O", 0.2005, 0.5421, 0.9256], ["O", 0.566, 0.3231, 0.6757], ["O", 0.5461, 0.0151, 0.9604], ["O", 0.0021, 0.4879, 0.9621], ["O", 0.9025, 0.398, 0.8374], ["O", 0.6477, 0.33, 0.9589], ["Ca", 0.0292, 0.157, 0.7671], ["Ta", 0.9123, 0.0501, 0.8969], ["N", 0.1921, 0.2772, 0.8118], ["Ta", 0.5936, 0.8276, 0.8735], ["Ta", 0.0741, 0.8482, 0.8666], ["N", 0.8204, 0.1693, 0.6294], ["O", 0.5369, 0.3528, 0.7361]]}, "definitions": "The barrier for holes is the channel's valence edge less the insulator's, and that for electrons is the insulator's conduction edge less the channel's. By our own rule, the glass's valence edge passes over one filled level for every 20 anions, which in oxides usually puts it 0.2 to 0.7 eV under the highest, and with nitrogen can put it further. Its conduction edge passes over up to as many empty levels that are spread over fewer than ten atoms.", "run_times": ["r²SCAN and HSE06 on the channel's crystal (4 atoms): 11 s on 16 vCPUs (Intel Xeon).", "melt, quench and vibrations of the glass with PET-MAD, 6 runs (103 atoms): 727 to 2,045 s each on 4 vCPUs (AMD EPYC, Intel Xeon).", "r²SCAN relaxation of the glass in the DFT code, 6 runs (103 atoms): 327 to 917 s each on 16 vCPUs (Intel Xeon).", "levels of the glass in the DFT code, once with HSE06 and twice with dielectric-dependent PBE0, 6 runs (103 atoms): 311 to 1,018 s each on 16 vCPUs (Intel Xeon).", "melt and quench of the insulator on the channel with PET-MAD, 10 runs (282 atoms): 662 to 3,129 s each on 16 vCPUs (AMD EPYC, Intel Xeon).", "r²SCAN relaxation of the stack in the DFT code, 10 runs (372 atoms): 605 to 873 s each on 16 vCPUs (Intel Xeon)."]}